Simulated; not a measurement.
{"formula": "Sr2Zn5Sn", "space_group": "Cmcm", "property": "Mössbauer parameters", "of": {"nucleus": "119Sn"}, "method": {"name": "r²SCAN", "program": "dft", "known_error": "In our tests its isomer shifts missed 27 measured ones by 0.12 mm/s on average, and its splittings were typically a quarter off, and too large for tin(II)."}, "notes": ["The parameters are for atoms at rest. Velocities are for the γ ray of 23.87 keV. The splitting has the sign of eQVzz, for the excited level's tabulated quadrupole moment Q of −132 mb (Stone, IAEA, INDC(NDS)-0833, 2021).", "The isomer shift is against CaSnO₃ or SnO₂, from the density at the nucleus by a straight line that is fitted to the measured shifts of 27 sites. How well it ranks similar crystals hasn't been tested.", "Spin–orbit coupling is left out, which can move the gradients at and beside Sn. In our tests it moved some heavy elements' by next to nothing, and Bi's in Bi₂Se₃ by over half."], "values": {"sites": {"Sn": {"isomer_shift_mm_per_s": 1.95, "quadrupole_splitting_mm_per_s": 0.84, "Vzz_1e21_V_per_m2": -10.1, "asymmetry": 0.06, "Vzz_axis": "along a"}}}, "structure": {"cell": {"a": 4.622, "b": 16.759, "c": 9.271}, "sites": [["Sr", "4a", 0, 0, 0], ["Sr", "4c", 0, 0.2047, 0.25], ["Zn", "4c", 0, 0.3972, 0.25], ["Zn", "8f", 0, 0.1846, 0.6111], ["Zn", "8f", 0, 0.343, 0.509], ["Sn", "4c", 0, 0.5607, 0.25]], "relaxed_in": "r²SCAN", "starting_structure": "a guess, made by putting other elements into a structure that a learned potential had relaxed, and scaling its cell"}, "ground_state": {"method": "r²SCAN", "program": "dft", "energy_above_hull_meV_per_atom": 70, "magnetic_order": "none"}, "notes_on_the_results": {"notes": ["By Löwdin's projections, Sn's valence shell holds 1.44 s and 3.53 p electrons, of which the p orbital along the axis of Vzz holds 1.20 electrons, and the two across it 1.16 each on average. These counts move charge from anions to cations, so they compare only between sites with like neighbours, and to about 0.03 electron. In our tests an imbalance of under 0.2 electron followed the gradient poorly. In a few test crystals an s electron was worth about +3.6 mm/s of shift, and a p electron −0.4."]}, "run_times": {"this_property": ["r²SCAN single point with electric field gradients, 2 runs (16 atoms): 18 s (270 k-points) and 27 s (540 k-points) on 16 vCPUs (AMD EPYC).", "r²SCAN single point (16 atoms, 270 k-points): 23 s on 16 vCPUs (AMD EPYC).", "Together these used 18 vCPU-minutes."]}}